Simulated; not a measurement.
{"formula": "C11H10N2O5", "space_group": "P-1", "property": "electric field gradients and quadrupole couplings", "method": {"name": "r²SCAN+rVV10", "program": "dft", "known_error": "In our tests on 74 crystals, 83 quadrupole couplings of various elements lay typically 10% from the measured ones, and within 25% four times in five, though small ones can be far off."}, "notes": ["The gradients are for atoms at rest. Vzz is the tensor's principal value of largest size. A coupling is the size of eQVzz/h, for the isotope's tabulated quadrupole moment Q (Stone, IAEA, INDC(NDS)-0833, 2021). A site's number counts its element's sites in the structure's order.", "Our tests had no ²H, and no ¹⁴N in a molecule. Where water or a CH₃, NH₃ or NH₄ group turns, a measured coupling is an average, and can be far smaller.", "The remaining notes are on the crystal's structure and ground state.", "In a crystal of molecules, the gap in r²SCAN+rVV10 was typically 35 to 45% narrower than by G₀W₀ in our tests."], "caution": "Some of these results are doubtful; see the notes after them.", "values": {"sites": {"C1": {"Vzz_1e21_V_per_m2": 3.14, "asymmetry": 0.24}, "C2": {"Vzz_1e21_V_per_m2": -3.33, "asymmetry": 0.94}, "C3": {"Vzz_1e21_V_per_m2": 3.49, "asymmetry": 0.18}, "C4": {"Vzz_1e21_V_per_m2": 4.31, "asymmetry": 0.83}, "C5": {"Vzz_1e21_V_per_m2": 2.56, "asymmetry": 0.61}, "C6": {"Vzz_1e21_V_per_m2": -3.26, "asymmetry": 0.47}, "C7": {"Vzz_1e21_V_per_m2": 3.47, "asymmetry": 0.18}, "C8": {"Vzz_1e21_V_per_m2": 3.53, "asymmetry": 0.31}, "C9": {"Vzz_1e21_V_per_m2": 3.17, "asymmetry": 0.43}, "C10": {"Vzz_1e21_V_per_m2": 3.46, "asymmetry": 0.61}, "C11": {"Vzz_1e21_V_per_m2": 1.22, "asymmetry": 0.68}, "H1": {"Vzz_1e21_V_per_m2": 2.61, "asymmetry": 0.06, "isotope": "2H", "quadrupole_coupling_size_MHz": 0.18, "highest_NQR_line_MHz": 0.138}, "H2": {"Vzz_1e21_V_per_m2": 2.59, "asymmetry": 0.06, "isotope": "2H", "quadrupole_coupling_size_MHz": 0.179, "highest_NQR_line_MHz": 0.137}, "H3": {"Vzz_1e21_V_per_m2": 2.9, "asymmetry": 0.03, "isotope": "2H", "quadrupole_coupling_size_MHz": 0.2, "highest_NQR_line_MHz": 0.152}, "H4": {"Vzz_1e21_V_per_m2": 2.8, "asymmetry": 0.04, "isotope": "2H", "quadrupole_coupling_size_MHz": 0.193, "highest_NQR_line_MHz": 0.147}, "H5": {"Vzz_1e21_V_per_m2": 2.67, "asymmetry": 0.05, "isotope": "2H", "quadrupole_coupling_size_MHz": 0.185, "highest_NQR_line_MHz": 0.141}, "H6": {"Vzz_1e21_V_per_m2": 2.75, "asymmetry": 0.04, "isotope": "2H", "quadrupole_coupling_size_MHz": 0.19, "highest_NQR_line_MHz": 0.144}, "H7": {"Vzz_1e21_V_per_m2": 2.82, "asymmetry": 0.01, "isotope": "2H", "quadrupole_coupling_size_MHz": 0.195, "highest_NQR_line_MHz": 0.147}, "H8": {"Vzz_1e21_V_per_m2": 2.66, "asymmetry": 0.04, "isotope": "2H", "quadrupole_coupling_size_MHz": 0.184, "highest_NQR_line_MHz": 0.14}, "H9": {"Vzz_1e21_V_per_m2": 2.79, "asymmetry": 0.04, "isotope": "2H", "quadrupole_coupling_size_MHz": 0.193, "highest_NQR_line_MHz": 0.146}, "H10": {"Vzz_1e21_V_per_m2": 2.72, "asymmetry": 0.01, "isotope": "2H", "quadrupole_coupling_size_MHz": 0.188, "highest_NQR_line_MHz": 0.142}, "O1": {"Vzz_1e21_V_per_m2": 15.0, "asymmetry": 0.39, "isotope": "17O", "quadrupole_coupling_size_MHz": 9.27, "highest_NQR_line_MHz": 2.7}, "O2": {"Vzz_1e21_V_per_m2": -22.1, "asymmetry": 0.66, "isotope": "17O", "quadrupole_coupling_size_MHz": 13.7, "highest_NQR_line_MHz": 3.83}, "O3": {"Vzz_1e21_V_per_m2": -15.0, "asymmetry": 0.0, "isotope": "17O", "quadrupole_coupling_size_MHz": 9.26, "highest_NQR_line_MHz": 2.78}, "O4": {"Vzz_1e21_V_per_m2": -12.9, "asymmetry": 0.18, "isotope": "17O", "quadrupole_coupling_size_MHz": 8.01, "highest_NQR_line_MHz": 2.39}, "O5": {"Vzz_1e21_V_per_m2": -22.0, "asymmetry": 0.66, "isotope": "17O", "quadrupole_coupling_size_MHz": 13.6, "highest_NQR_line_MHz": 3.81}, "N1": {"Vzz_1e21_V_per_m2": -8.63, "asymmetry": 0.2, "Vzz_axis": "at 89° to its shortest bond (to C)", "isotope": "14N", "quadrupole_coupling_size_MHz": 4.26, "highest_NQR_line_MHz": 3.41}, "N2": {"Vzz_1e21_V_per_m2": -2.42, "asymmetry": 0.08, "Vzz_axis": "at 62° to its shortest bond (to O)", "isotope": "14N", "quadrupole_coupling_size_MHz": 1.2, "highest_NQR_line_MHz": 0.92}}}, "structure": {"cell": {"a": 7.165, "b": 7.386, "c": 10.657, "alpha": 88.35, "beta": 73.03, "gamma": 74.08}, "sites": [["C", "2i", 0.01, 0.133, 0.3374], ["C", "2i", 0.0078, 0.3521, 0.6501], ["C", "2i", 0.0726, 0.2032, 0.4322], ["C", "2i", 0.0724, 0.5211, 0.1346], ["C", "2i", 0.0707, 0.7036, 0.4532], ["C", "2i", 0.1966, 0.8429, 0.6402], ["C", "2i", 0.2782, 0.6746, 0.4349], ["C", "2i", 0.3424, 0.7462, 0.5288], ["C", "2i", 0.354, 0.2075, 0.0335], ["C", "2i", 0.3657, 0.4459, 0.9226], ["C", "2i", 0.4984, 0.2419, 0.9012], ["H", "2i", 0.0099, 0.6533, 0.0937], ["H", "2i", 0.0441, 0.5518, 0.8268], ["H", "2i", 0.118, 0.0565, 0.2492], ["H", "2i", 0.2326, 0.1828, 0.4195], ["H", "2i", 0.2636, 0.1132, 0.0256], ["H", "2i", 0.3891, 0.5978, 0.3472], ["H", "2i", 0.3463, 0.7733, 0.0982], ["H", "2i", 0.4233, 0.1733, 0.1128], ["H", "2i", 0.502, 0.7299, 0.5141], ["H", "2i", 0.4953, 0.1671, 0.8156], ["O", "2i", 0.1412, 0.5662, 0.2427], ["O", "2i", 0.1318, 0.006, 0.8371], ["O", "2i", 0.1871, 0.3215, 0.6401], ["O", "2i", 0.3589, 0.5899, 0.8644], ["O", "2i", 0.4411, 0.9228, 0.7096], ["N", "2i", 0.2411, 0.4078, 0.0389], ["N", "2i", 0.2612, 0.9292, 0.7362]], "relaxed_in": "r²SCAN+rVV10", "starting_structure": "a measured one from the Crystallography Open Database"}, "ground_state": {"method": "r²SCAN+rVV10", "program": "dft", "energy_above_hull_meV_per_atom": 362, "magnetic_order": "none"}, "notes_on_the_results": {"notes": ["By Löwdin's projections, N1's p orbital along the axis of Vzz holds 1.59 electrons, and the two across it 1.17 each on average; N2's p orbital along the axis of Vzz holds 1.13 electrons, and the two across it 1.05 each on average. These counts move charge from anions to cations, so they compare only between sites with like neighbours, and to about 0.03 electron. In our tests such counts followed large changes of a gradient, but not always those of about 10%.", "Where the asymmetry is near 1, Vzz's sign and axis say little.", "The remaining notes are on the crystal's structure and ground state.", "Its volume ends 6% smaller than in the measured structure from which it began. The calculation leaves out thermal and zero-point expansion."]}, "run_times": {"this_property": ["r²SCAN+rVV10 single point with electric field gradients (56 atoms, 90 k-points): 32 s on 16 vCPUs (Intel Xeon).", "r²SCAN+rVV10 single point (56 atoms, 90 k-points): 54 s on 16 vCPUs (Intel Xeon).", "Together these used 23 vCPU-minutes."]}}